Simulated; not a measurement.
{"formula": "C18H10FeN4", "space_group": "P-1", "property": "Bader charges", "method": {"name": "r²SCAN+rVV10, with Bader's analysis of the density", "program": "our DFT code", "known_error": "In our tests on over 100 crystals, our DFT code's and VASP's mean charges of an element differed by 0.01 e in the median, and by about 0.3 e at most, in perchlorates, where our DFT code's match a calculation with all the electrons."}, "notes": ["Sites are numbered by element in the order of the structure's list, and are given only where an element's atoms differ by 0.05 e or more.", "A Bader charge is not an oxidation state: in a salt it's usually smaller, and in an alloy it also counts how the atoms share the space.", "Our own script averages the atoms' charges, and gives any maximum of the density on a bond between two like atoms of a non-metal or metalloid to those atoms."], "caution": "The crystal's structure or ground state is in some doubt; see the notes after the results.", "values": {"mean_charges_e": {"Fe": 0.85, "C": 0.16, "N": -1.23, "H": 0.11}, "charges_of_unlike_sites_e": {"C1": -0.16, "C2": 0.22, "C3": 0.06, "C4": 0.94, "C5": -0.11, "C6": -0.15, "C7": -0.13, "C8": 0.96, "C9": 0.05, "C10": 0.96, "C11": -0.15, "C12": -0.15, "C13": -0.12, "C14": -0.15, "C15": 0.2, "C16": 0.99, "C17": -0.16, "C18": -0.14, "H1": 0.1, "H2": 0.1, "H3": 0.12, "H4": 0.09, "H5": 0.1, "H6": 0.18, "H7": 0.13, "H8": 0.11, "H9": 0.08, "H10": 0.11}, "mean_basin_volumes_Å3": {"Fe": 10.2, "C": 10.2, "N": 22.5, "H": 6.0}}, "structure": {"cell": {"a": 8.411, "b": 9.53, "c": 9.693, "alpha": 71.72, "beta": 91.19, "gamma": 74.31}, "sites": [["Fe", "2i", 0.2258, 0.386, 0.3351], ["C", "2i", 0.0126, 0.5002, 0.1978], ["C", "2i", 0.0749, 0.7967, 0.8236], ["C", "2i", 0.077, 0.2337, 0.1571], ["C", "2i", 0.1062, 0.9287, 0.842], ["C", "2i", 0.1109, 0.3742, 0.1546], ["C", "2i", 0.1097, 0.6025, 0.1922], ["C", "2i", 0.1673, 0.3175, 0.5455], ["C", "2i", 0.2177, 0.6924, 0.7992], ["C", "2i", 0.2147, 0.1214, 0.1254], ["C", "2i", 0.2128, 0.8974, 0.3354], ["C", "2i", 0.2562, 0.1868, 0.509], ["C", "2i", 0.2689, 0.4185, 0.5286], ["C", "2i", 0.2678, 0.5415, 0.1504], ["C", "2i", 0.2717, 0.4005, 0.1292], ["C", "2i", 0.2762, 0.9696, 0.2053], ["C", "2i", 0.4116, 0.875, 0.1589], ["C", "2i", 0.4128, 0.2068, 0.4679], ["C", "2i", 0.4207, 0.3501, 0.4808], ["N", "2i", 0.1384, 0.0337, 0.8586], ["N", "2i", 0.1594, 0.8398, 0.4402], ["N", "2i", 0.3381, 0.6105, 0.78], ["N", "2i", 0.4803, 0.1996, 0.8823], ["H", "2i", 0.043, 0.3378, 0.5764], ["H", "2i", 0.0684, 0.7084, 0.2173], ["H", "2i", 0.1126, 0.483, 0.7736], ["H", "2i", 0.2085, 0.0927, 0.5074], ["H", "2i", 0.2353, 0.5292, 0.5453], ["H", "2i", 0.2775, 0.1649, 0.0314], ["H", "2i", 0.3716, 0.5887, 0.1424], ["H", "2i", 0.376, 0.3278, 0.097], ["H", "2i", 0.507, 0.1309, 0.4289], ["H", "2i", 0.4792, 0.5999, 0.5495]], "relaxed_in": "r²SCAN+rVV10", "starting_structure": "a measured one from the Crystallography Open Database"}, "ground_state": {"method": "r²SCAN+rVV10", "program": "our DFT code", "energy_above_hull_meV_per_atom": 375, "magnetic_order": "none"}, "notes_on_the_results": {"notes": ["The basins leave out 3% of the cell, where the density is under 0.001 electrons per bohr³.", "The remaining notes are on the crystal's structure and ground state.", "Its volume ends 8% smaller than in the measured structure from which it began. The calculation leaves out thermal and zero-point expansion.", "In our tests on crystals of molecules, so narrow a gap in r²SCAN+rVV10 was typically 40 to 50% narrower than HSE06's."]}, "run_times": {"this_property": ["Our DFT code, r²SCAN+rVV10 single point with Bader charges (66 atoms, 60 k-points): 2.0 min on 16 vCPUs (Intel Xeon)."]}}